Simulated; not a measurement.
{"formula": "Y2Sn", "space_group": "P-62m", "property": "Bader charges", "method": {"name": "r²SCAN, with Bader's analysis of the density", "program": "our DFT code", "known_error": "In our tests on over 100 crystals, our DFT code's and VASP's mean charges of an element differed by 0.01 e in the median, and by about 0.3 e at most, in perchlorates, where our DFT code's match a calculation with all the electrons."}, "notes": ["Sites are numbered by element in the order of the structure's list, and are given only where an element's atoms differ by 0.05 e or more.", "A Bader charge is not an oxidation state: in a salt it's usually smaller, and in an alloy it also counts how the atoms share the space.", "Our own script averages the atoms' charges, and gives any maximum of the density on a bond between two like atoms of a non-metal or metalloid to those atoms.", "Electrons between the atoms, as in an electride, count as an atom's unless the density has a maximum there.", "The values leave out spin–orbit coupling.", "The remaining notes are on the crystal's structure and ground state.", "r²SCAN can give a metal moments that are too large, or that the real one lacks, and can choose the wrong order."], "structure": {"cell": {"a": 8.271, "c": 4.458}, "sites": [["Y", "3f", 0.409, 0, 0], ["Y", "3g", 0.7449, 0, 0.5], ["Sn", "1a", 0, 0, 0], ["Sn", "2d", "1/3", "2/3", 0.5]], "relaxed_in": "r²SCAN", "starting_structure": "a calculated one from the Open Quantum Materials Database"}, "values": {"mean_charges_e": {"Y": 1.28, "Sn": -2.56}, "charges_of_unlike_sites_e": {"Y1": 1.32, "Y2": 1.24, "Sn1": -2.76, "Sn2": -2.46}, "mean_basin_volumes_Å3": {"Y": 21.0, "Sn": 46.1}}, "ground_state": {"method": "r²SCAN", "program": "our DFT code", "energy_above_hull_meV_per_atom": 25, "magnetic_order": "ferromagnetic"}, "run_times": {"this_property": ["Our DFT code, r²SCAN single point with Bader charges (9 atoms, 396 k-points, spin-polarised): 3.4 min on 4 vCPUs (Intel Xeon)."]}}